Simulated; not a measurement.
{"formula": "LiMn(HPO4)2", "space_group": "P2_12_12", "property": "refractive index and optical absorption", "method": {"name": "r²SCAN+U by independent particles, moved to HSE06's gap, without excitons, local fields, phonons or spin–orbit coupling", "program": "dft", "known_error": "We have no test on magnets, and in our tests on 54 other crystals with direct gaps over 1.2 eV, it missed the refractive index measured below the gap by 3% on average."}, "notes": ["In a magnet one shift for all transitions is crude, and those within an ion's own shell, which colour many such crystals, are missing.", "The onsets share the error of HSE06's gap. In our tests on 44 magnetic insulators of 3d metals, HSE06 missed the measured gap, mostly an edge of absorption, by 0.7 eV on average, and was usually too wide.", "Coordinates of k are in the reciprocal axes of the conventional cell.", "The remaining notes are on the crystal's structure and ground state.", "In our tests on oxides, the gap in r²SCAN with a U missed measured ones by 0.5 eV on average, and was about as often too wide as too narrow.", "r²SCAN+U can choose the wrong magnetic order, or give one to a crystal that really has none."], "structure": {"cell": {"a": 6.891, "b": 7.784, "c": 5.245}, "sites": [["Li", "2a", 0, 0, 0.0654], ["Mn", "2b", 0, 0.5, 0.7651], ["H", "4c", 0.0005, 0.2028, 0.4474], ["P", "4c", 0.2175, 0.6444, 0.2674], ["O", "4c", 0.0544, 0.7867, 0.2691], ["O", "4c", 0.0784, 0.2202, 0.7307], ["O", "4c", 0.1921, 0.5359, 0.5073], ["O", "4c", 0.1986, 0.5404, 0.0198]], "relaxed_in": "r²SCAN+U (U = 1.7 eV on Mn)", "starting_structure": "a calculated one from the Materials Project"}, "values": {"refractive_index_at_long_wavelengths": 1.73, "electronic_permittivity": 2.99, "refractive_index_at_589_nm": 1.78, "refractive_index_at_589_nm_by_polarisation": {"along a": 1.8, "along b": 1.69, "along c": 1.85}, "birefringence_at_long_wavelengths": 0.146, "birefringence_at_589_nm": 0.154, "abbe_number": 14, "onset_of_direct_absorption_at_1_per_μm_eV": 3.2, "onset_above_band_gap_eV": 0.28, "onset_of_direct_absorption_at_10_per_μm_eV": 3.26, "direct_absorption_at_589_nm_per_μm": 0, "efficiency_of_an_ideal_solar_cell_0.5_μm_thick_by_direct_absorption_percent": 2.5}, "ground_state": {"method": "r²SCAN+U", "program": "dft", "energy_above_hull_meV_per_atom": 9, "magnetic_order": "ferromagnetic"}, "notes_on_the_results": {"notes": ["Every transition is moved up by 1.58 eV, which makes the least direct gap 3.20 eV, as in HSE06. The band gap in HSE06 is 2.92 eV, and without phonons nothing is absorbed between the two.", "The transition across r²SCAN+U's least direct gap, at a point near k = (0, 0, 0.4), is weak: its Kane energy 2|p|²/m is 0.59 eV, as a mean over polarisations (0.98 along a, 0.78 along b and 0.00 along c). That is summed over the 2 transitions within about 0.03 eV of the lowest. No transition at that point up to 3.0 eV higher has a mean Kane energy of 1 eV. But absorption is strong just above that gap, so the transition across the least direct gap doesn't describe the edge.", "Some polarisation reaches 1 per μm at 3.20 eV, and at 3.33 eV all of them do, a spread of 0.13 eV. By axis, it is first reached at 3.20 eV along a, 3.21 eV along b and 3.33 eV along c.", "Up to 10 eV, the mean ε₂, smoothed by 0.1 eV, has 7 peaks, of which the lowest in energy and the most prominent are 1.6 at 3.4 eV, 1.3 at 5.0 eV, 1.1 at 6.7 eV and 1.2 at 8.0 eV.", "Sunlight (AM1.5G) offers 2.3 mA/cm² above the band gap of 2.92 eV, of which a film 500 nm thick on a mirror, with no reflection at its front, absorbs 1.0 by direct transitions. With only the radiative loss of a perfect absorber with that gap, a film's efficiency would be 2.5%.", "The remaining notes are on the crystal's structure and ground state.", "The gap depends on the magnetic order: on the k-points of the final runs in r²SCAN+U, an order with opposed spins at +6.9 meV per Mn has a gap about 0.5 eV wider than the given order's."]}, "run_times": {"this_property": ["HSE06 single point with band energies (28 atoms, 36 k-points, bands at 7 k-points, spin-polarised): 99 s on 16 vCPUs (Intel Xeon).", "r²SCAN+U single point with independent-particle optics (28 atoms, 192 k-points, 161 bands, k·p interpolation between the k-points, spin-polarised): 3.4 min on 16 vCPUs (Intel Xeon).", "r²SCAN+U single point with independent-particle optics (28 atoms, 192 k-points, 1 k-point for the optics, 47 empty bands, spin-polarised): 2.9 min on 16 vCPUs (Intel Xeon).", "Together these used 2.1 vCPU-hours."]}}